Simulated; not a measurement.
{"formula": "La2PdPt", "space_group": "Amm2", "property": "optical response and colour of a metal", "method": {"name": "r²SCAN", "program": "dft", "known_error": "In our tests on 21 metals, its reflectance near 633 nm missed the measured one by 4 percentage points in the median, but by 19 to 28 in copper, TiN and AuAl₂, and in an earlier test by 38 in VN."}, "notes": ["The spectrum is that of independent particles, without local fields or spin–orbit coupling. The free electrons' damping isn't calculated, but taken as 0.1 eV. The transitions between bands are smeared by 0.1 eV, and their lifetimes, which would smooth peaks and dips, are left out.", "A reflectance is a flat surface's at normal incidence, and the colour is that of its mirror reflection in daylight. They and ε are means over polarisations. The film is free-standing and has that mean ε, and the sunlight is AM1.5G. The sphere is far smaller than the wavelength, and a value for a range is a mean over photon energy. The dip is the lowest clear local minimum from 390 to 750 nm, and its place is only rough.", "r²SCAN misplaces the f levels of La, so the transitions from or to them are unreliable.", "The lowest plasmon is taken as the first energy at which ε₁ rises through zero with an ε₂ under 2, or under 5 if that zero is sharp. The strongest peak of energy loss can lie far higher. Over 8 eV ε₁ often grazes zero, so the plasmon can be many eV wide, and another zero could have counted. Its energy hasn't been tested against measurement."], "structure": {"cell": {"a": 4.595, "b": 3.984, "c": 11.11}, "sites": [["La", "2a", 0, 0, 0], ["La", "2b", 0.5, 0, 0.2697], ["Pd", "2a", 0, 0, 0.7237], ["Pt", "2b", 0.5, 0, 0.5447]], "relaxed_in": "r²SCAN", "starting_structure": "a calculated one from the Open Quantum Materials Database"}, "values": {"unscreened_plasma_energy_of_free_electrons_eV": 4.96, "least_unscreened_plasma_energy_over_polarisations_eV": 4.29, "polarisation_of_plasmon_and_onset": "along a", "lowest_plasmon_eV": 11.1, "interband_onset_eV": null, "reflectance_percent": {"450 nm": 43, "550 nm": 44, "633 nm": 51, "650 nm": 50}, "permittivity_at_633_nm": {"ε1": 0.29, "ε2": 17}, "dip_in_reflectance": {"wavelength_nm": 510, "reflectance_percent": 40}, "interband_ε2": {"0.5 eV": 34, "0.75 eV": 23, "1 eV": 13, "1.25 eV": 11, "1.5 eV": 12, "2 eV": 16, "3 eV": 14, "5 eV": 8.0}, "colour_CIELAB": {"L*": 73, "a*": 6, "b*": 2, "C*": 7}, "sunlight_absorbed_by_an_opaque_piece_percent": 46, "daylight_through_a_10_nm_film_percent": 34, "width_of_hyperbolic_range_eV": 0.0, "absorption_of_a_small_sphere_in_water_um2_per_um3": {"400 to 700 nm": 17, "700 to 1350 nm": 8.6}, "mean_interband_ε2_from_800_to_2500_nm": 17}, "ground_state": {"method": "r²SCAN", "program": "dft", "energy_above_hull_meV_per_atom": 0, "magnetic_order": "none"}, "notes_on_the_results": {"notes": ["The free electrons' plasma energy is 4.96 eV (5.5 along a, 5.0 along b and 4.3 along c). The plasmon is given for light polarised along a, where the crystal conducts best. That polarisation's ε₁ first rises through zero at 1.54 eV, but with an ε₂ of 9.2 that is too damped to count as a plasmon. The lowest zero that is sharp, or has little loss, is the plasmon at 11.10 eV.", "Up to 8 eV, the mean ε₂ of the transitions between bands has local peaks of 17 at 1.8 eV and 14 at 2.9 eV. For light polarised along a, the ε₂ of the transitions between bands is already over 1 at 0.3 eV, the lowest energy that is looked at, so no onset is given. A clear window, in which it stays under 1 just above the plasmon, is looked for only where the plasmon lies under 5 eV.", "At 633 nm, by axis, ε is −0.73 + 15i along a, −1.1 + 15i along b and 2.7 + 20i along c. Depending on the polarisation, it reflects 50% along a, 51% along b and 52% along c, a contrast of 2 points.", "Between 0.5 and 5 eV, a small sphere of it in water absorbs with its most prominent peak at 1.45 eV, where its cross-section for each volume is 12 μm² per μm³ and ε is −3.3 + 8.4i for the polarisation that absorbs most. By 5 eV that cross-section has risen further, to 62. The sphere's plasmon needs ε₁ near −3.5 and a small ε₂.", "From 2.92 eV to 3.70 eV, ε₁ is negative for one polarisation and positive for another, and that is the widest of several such stretches. But to count as hyperbolic it has to be larger in size than ε₂ in both, and no such range is 0.05 eV wide. Within that stretch it comes nearest at 3.31 eV, where ε is −0.12 + 10i along a, −1.6 + 13i along b and 1.6 + 14i along c."]}, "run_times": {"this_property": ["r²SCAN single point with independent-particle optics (4 atoms, 576 k-points, 63 empty bands, k·p interpolation between the k-points): 6.9 min on 4 vCPUs (AMD EPYC)."]}}